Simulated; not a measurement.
{"formula": "CaPdF6", "space_group": "R-3m", "property": "band gap", "method": {"name": "HSE06, without phonons or spin–orbit coupling, but for the values that name the coupling", "program": "dft", "known_error": "We have no test on such crystals, and in our tests on nine compounds of Pd, Pt or Ir without moments, none an oxide, fluoride or chloride, HSE06 missed the measured gap by 0.3 eV on average, either way."}, "notes": ["If this gap lies between the filled and the empty d levels of Pd, excitations within that shell can absorb light far below it.", "HSE06's band edges were sought on its k-mesh, at points where the ground state's bands lie at or near their edges, and where its own levels pointed to a narrower gap. So a place that symmetry doesn't fix is usually taken from those bands, and is only rough.", "Coordinates of k are in the reciprocal axes of the conventional cell."], "caution": "The crystal's structure or ground state is in some doubt; see the notes after the results.", "structure": {"cell": {"a": 7.059, "c": 6.781}, "sites": [["Ca", "3a", 0, 0, 0], ["Pd", "3b", 0, 0, 0.5], ["F", "18h", 0.1202, 0.8798, 0.6795]], "relaxed_in": "r²SCAN", "starting_structure": "a calculated one from the Alexandria database"}, "values": {"band_gap_eV": 4.15, "gap_type": "indirect", "valence_top_at": "zone-boundary point k = (0.5, 0.5, 0)", "conduction_bottom_at": "zone-boundary point k = (0, 1, 0.5)", "least_direct_gap_eV": 4.29, "least_direct_gap_at": "near k = (0.11, 0.79, 0.39)", "band_gap_with_spin_orbit_eV": 4.14}, "ground_state": {"method": "r²SCAN", "program": "dft", "energy_above_hull_meV_per_atom": 48, "band_gap_eV": 2.38, "magnetic_order": "none"}, "notes_on_the_results": {"notes": ["The gap with spin–orbit coupling is HSE06's, less the 0.01 eV that the coupling takes from the gap in r²SCAN on this structure.", "The remaining notes are on the crystal's structure and ground state.", "The crystal lies 48 meV per atom above another structure of this formula, a measured one (COD 1537399) in space group R-3."]}, "run_times": {"this_property": ["HSE06 single point with band energies (8 atoms, 5×5×5 k-mesh, bands at 5 k-points): 13 s on 16 vCPUs (AMD EPYC).", "r²SCAN+SOC single point with band energies (8 atoms, 100 k-points, with a search for the band edges over many further k-points): 9 s on 16 vCPUs (AMD EPYC).", "Together these used 5.9 vCPU-minutes.", "Of these, the runs added for a study of the band edges with spin–orbit coupling (methods run: r²SCAN+SOC) used 2.4 vCPU-minutes.", "A calculation may also rest on runs that weren't added for it."]}}